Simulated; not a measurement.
{"material": "amorphous Ta₅₉Sc₂₃Ti₁₃La₅ oxide", "nominal_atomic_percent": {"La": 1.58, "O": 68.3, "Sc": 7.29, "Ta": 18.7, "Ti": 4.12}, "how_its_cells_were_made": "The learned potential PET-MAD-S 1.6 cooled 6 melts of about 100 atoms (starting temperature 3900 to 4400 K) at 87 to 96 K/ps, with its pressure corrected to DFT's, to 45% of their starting temperature, and then to 300 K in a few ps. VASP, in r²SCAN+rVV10 without spin, then relaxed each glass's atoms and volume at 0 K. Springs kept the hot anions from pairing. So fast a quench leaves more disorder than a real glass has, and the composition may really crystallise or unmix.", "cell": "Number 5 of 6. One cell's values scatter about the glass's.", "atoms_in_the_cell": {"La": 2, "O": 69, "Sc": 7, "Ta": 19, "Ti": 4}, "structure": {"method": "A learned potential's quench, last relaxed in r²SCAN+rVV10 by our DFT code.", "cubic_cell_side_angstrom": 10.926, "positions_angstrom": {"La": [[3.5, 7.85, 7.02], [9.57, 8.73, 1.91]], "O": [[4.66, 9.62, 1.61], [4.7, 6.43, 2.04], [9.25, 0.47, 6.77], [9.77, 6.38, 1.67], [4.34, 1.3, 5.35], [3.93, 9.97, 6.03], [2.07, 7.6, 10.8], [0.64, 1.51, 9.67], [5.67, 6.63, 8.01], [4.35, 0.69, 9.89], [1.67, 1.7, 1.4], [5.4, 7.51, 4.52], [7.44, 7.37, 2.46], [2.26, 5.31, 3.16], [1.06, 1.51, 5.03], [1.19, 4.57, 1.03], [9.29, 2.36, 4.78], [7.67, 1.58, 3.01], [0.17, 7.53, 3.82], [4.92, 1.58, 1.91], [2.71, 2.98, 9.53], [1.97, 9.0, 8.31], [5.08, 8.37, 10.25], [5.05, 3.54, 6.97], [8.07, 1.86, 8.7], [7.72, 10.23, 1.08], [3.39, 5.41, 7.64], [5.81, 1.02, 7.68], [2.79, 7.66, 4.86], [10.06, 8.68, 6.47], [2.98, 10.66, 3.63], [0.8, 9.86, 2.34], [3.95, 5.6, 10.09], [5.84, 3.43, 3.79], [10.45, 2.72, 7.25], [1.16, 6.62, 6.74], [3.17, 2.87, 3.85], [1.68, 3.79, 6.17], [8.14, 7.07, 5.2], [5.29, 3.3, 9.8], [8.4, 4.46, 2.73], [7.42, 9.82, 6.14], [9.02, 4.99, 10.51], [8.09, 7.7, 8.04], [6.99, 4.58, 8.27], [7.67, 7.07, 10.51], [1.94, 10.55, 10.51], [3.61, 3.72, 1.05], [6.87, 1.87, 0.26], [1.07, 5.1, 9.21], [7.57, 4.19, 5.71], [9.42, 5.75, 7.48], [6.92, 1.49, 5.51], [5.5, 9.24, 7.65], [8.52, 9.55, 3.8], [0.47, 3.39, 3.28], [2.75, 7.95, 2.5], [1.38, 9.83, 5.4], [5.95, 10.21, 4.12], [10.23, 10.38, 8.67], [9.54, 1.32, 10.72], [2.47, 0.85, 7.48], [10.01, 0.68, 2.1], [4.2, 5.14, 4.97], [10.48, 7.54, 9.49], [6.51, 4.54, 1.0], [7.47, 9.93, 9.13], [10.45, 4.99, 4.88], [10.61, 9.72, 0.09]], "Sc": [[7.49, 5.94, 6.8], [7.01, 2.73, 7.17], [10.34, 6.83, 5.77], [0.17, 5.47, 2.93], [3.92, 7.8, 0.83], [6.35, 0.71, 9.57], [8.46, 0.41, 4.83]], "Ta": [[7.11, 8.19, 4.1], [0.09, 3.14, 5.31], [2.51, 0.41, 5.55], [9.89, 1.41, 8.5], [4.69, 10.91, 2.83], [5.65, 10.8, 6.2], [0.31, 0.56, 0.6], [5.07, 4.74, 8.53], [6.39, 8.29, 9.02], [1.04, 8.77, 9.85], [8.26, 0.99, 1.28], [2.38, 4.6, 10.46], [3.76, 6.49, 3.64], [8.05, 5.73, 1.02], [2.64, 1.06, 9.32], [2.17, 3.3, 2.37], [7.71, 3.32, 4.0], [1.58, 8.88, 3.7], [8.92, 9.57, 7.52]], "Ti": [[4.52, 3.37, 5.04], [9.18, 6.36, 9.21], [1.64, 5.09, 7.43], [5.43, 3.12, 0.7]]}}, "density": {"method": "The volume that VASP's r²SCAN+rVV10 gave after the learned potential's quench.", "known_error": "It was 4% from the measured density (root mean square) in 45 oxide glasses and dense films.", "g_per_cm3": 6.78}, "thermal_conductivity": {"method": "Calculated by the harmonic theory of Allen and Feldman, in r²SCAN+rVV10 without spin, by our plane-wave PAW DFT code. That relaxed the cell's atoms again at its volume, to 0.003 eV/Å, and found its force constants by perturbation theory, at 500 eV and Γ. They were interpolated to 4×4×4 wavevectors, with the long-ranged forces of the Born charges. A mode's diffusivity sums its couplings to the others by the heat flux, and we gave that sum's delta function a Gaussian's standard deviation of 1.1 meV, which is four spacings of the lower half of the modes. The modes have Bose–Einstein statistics, and the structure is frozen at every temperature. Anharmonicity, the long free paths of sound waves, any electrons' heat and a film's interfaces are left out.", "known_error": "It usually reads low, and it failed its check on films. For about 55 bulk oxide glasses at room temperature, it gave a median 0.8 of the measured value, and 0.65 to 1.1 for eight in ten. About a quarter of those were measured as diffusivities, which we multiplied by our own heat capacities. For 19 oxide and nitride films the median was 0.8 too, but that range was 0.5 to 1.6, and it predicted the changes between one laboratory's films no better than assuming none. In–Zn and In–Ga–Zn oxides read 0.45 to 0.75, and no oxide of Hf or Zr could be checked. Other temperatures are nearly unchecked, and the cold values can be much lower still, as Si₃N₄'s was at 100 K.", "at_300_k_w_per_m_k": 0.761, "along_x_y_and_z_at_300_k_w_per_m_k": [0.737, 0.768, 0.778], "by_temperature_w_per_m_k": {"100 K": 0.375, "150 K": 0.52, "200 K": 0.626, "250 K": 0.704, "300 K": 0.761, "400 K": 0.835, "500 K": 0.877, "600 K": 0.903}}, "dielectric_response": {"method": "Perturbation theory in r²SCAN+rVV10 by our DFT code, on a shifted 2×2×2 mesh, with the ions' part from the harmonic modes at Γ. One soft mode can dominate that part in a cell.", "known_error": "These weren't themselves checked against measurements. In 356 oxide cells both constants were a median 2% above those of a method in VASP, whose static constant erred by about 25% against measured oxides. That one was 1.6 to 1.8 times too high for five of nine films with much La or Zr, and only 0.4 to 0.6 of the four highest measured constants, those of Nb₂O₅, SrTa₂O₆, LaLuO₃ and a bismuth borate.", "electronic_dielectric_constant": 4.52, "static_dielectric_constant": 20.5, "mean_born_charges_e": {"La": 4.39, "O": -2.48, "Sc": 4.14, "Ta": 5.98, "Ti": 4.98}}, "run_times": ["r²SCAN+rVV10 relaxation, perturbation theory with a field and Allen–Feldman sums in our DFT code (101 atoms): 544 s on 16 vCPUs (AMD EPYC)."]}